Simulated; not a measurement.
{"formula": "AgSbSe2", "space_group": "I4_1/amd", "property": "relaxed structure and formation energy", "method": {"name": "r²SCAN", "program": "dft", "known_error": "On compounds other than oxides and halides in our tests, it missed measured formation enthalpies by 0.06 eV per atom and volumes by 1.6% on average. Its competing phases and elements may have used any of our builds. Put on one zero, their energies agreed within 0.13 meV per atom in nine of ten, but about one magnetic run in fifty ended in another state."}, "notes": ["A learned potential took the relaxation's first steps, and DFT finished it. No distortion of lower symmetry was looked for, except any that an order of spins or orbitals brings, so the crystal may be unstable against one.", "The values with spin–orbit coupling rest on a further run, with no atom moved. All the others leave it out.", "The hull is built from a list of measured and predicted phases of these elements, in the same method. Most of those were relaxed by a learned potential and then loosely by DFT, which in a few left the potential's cell as it was.", "In our tests the cohesive energies of 22 transition metals missed by 0.4 eV per atom on average, and a compound carries its elements' errors in proportion.", "The states at the Fermi level are averaged over about 0.1 eV.", "The formation energy is relative to fcc Ag, rhombohedral Sb and trigonal Se.", "r²SCAN puts Cu's and Ag's filled d levels too high, so such a compound's gap is typically 0.6 to 1.1 eV too narrow, and can close."], "values": {"formation_energy_eV_per_atom": -0.194, "energy_above_hull_meV_per_atom": 47, "cohesive_energy_eV_per_atom": 2.81, "band_gap_eV": 0.0, "states_at_fermi_level_per_eV_per_atom": 0.1, "unenhanced_sommerfeld_coefficient_mJ_per_K2_per_mol_of_atoms": 0.25, "density_g_per_cm3": 6.77, "volume_Å3_per_atom": 23.75, "magnetic_order": "none", "formation_energy_with_spin_orbit_eV_per_atom": -0.189, "band_gap_with_spin_orbit_eV": 0.0, "states_at_fermi_level_with_spin_orbit_per_eV_per_atom": 0.11, "dimensions_of_bonding": 3, "is_polar": false, "nearest_neighbours_Å": {"Ag–Se": 2.85, "Sb–Se": 2.85}, "neighbours": {"Ag": "6 Se (4 at 2.85 and 2 at 2.97 Å) [AgSe₆ octahedron]", "Sb": "6 Se (4 at 2.85 and 2 at 2.87 Å) [SbSe₆ octahedron]", "Se": "3 Ag (2 at 2.85 and 1 at 2.97 Å) and 3 Sb (2 at 2.85 and 1 at 2.87 Å)"}, "lowest_mixture_of_other_formulas": [{"formula": "Ag3SbSe3", "space_group": "P2_1/c", "share_of_atoms": 0.583, "formation_energy_eV_per_atom": -0.194, "structure_is_by_analogy": true}, {"formula": "Sb2Se3", "space_group": "Pnma", "share_of_atoms": 0.417, "formation_energy_eV_per_atom": -0.287, "structure_is_from": "the Materials Project"}], "energy_above_that_mixture_meV_per_atom": 38}, "measured": ["Measured on AgSbSe2 (Fm-3m): band gap 0.58 eV (298 K).", "Measured on AgSbSe2 (halite, Fm-3m): density 6.6 g/cm³.", "Measured on AgSbSe2 (cubic, Fm-3m): density 6.64 g/cm³.", "Measured on AgSbSe2 (Fm-3m): formation enthalpy -91 kJ/mol, or -0.236 eV/atom (298 K, EMF).", "Measured on AgSbSe2 (Fm-3m): formation enthalpy -91 kJ/mol (298 K, EMF)."], "structure": {"origin_choice": 2, "cell": {"a": 5.702, "c": 11.688}, "sites": [["Ag", "4a", 0, 0.75, 0.125], ["Sb", "4b", 0, 0.25, 0.375], ["Se", "8e", 0, 0.25, 0.1291]], "relaxed_in": "r²SCAN", "before_relaxation": {"source": "a calculated one from the Materials Project", "space_group": "I4_1/amd", "origin_choice": 2, "cell": {"a": 5.74, "c": 11.77}, "sites": [["Ag", "4a", 0, 0.75, 0.125], ["Sb", "4b", 0, 0.25, 0.375], ["Se", "8e", 0, 0.25, 0.1284]]}}, "notes_on_the_results": {"notes": ["Through its 6 Se, Ag shares edges with 4 Ag and 8 Sb, and corners with 4 Ag (Ag–Se–Ag 178°) and 2 Sb. Through its 6 Se, Sb shares edges with 8 Ag and 4 Sb, and corners with 2 Ag and 4 Sb (Sb–Se–Sb 178°).", "The crystal lies 47 meV per atom above another structure of this formula, one built by analogy in space group C2/c. That structure has a formation energy of −0.242 eV per atom and 26.7 Å³ per atom, and is listed with 16 atoms in its primitive cell. On its own mesh of k-points, that structure's gap is 1.2 eV in r²SCAN.", "No moments survive from a start with parallel spins.", "It has no gap, as the valence and conduction bands overlap, by at least 0.21 eV.", "With spin–orbit coupling it has no gap, as the valence and conduction bands overlap by at least 0.15 eV. Without it there is none, as they overlap by at least 0.21 eV. The two overlaps come from different k-points, so a change in them needn't all be the coupling's."]}, "run_times": {"relaxation_and_ground_state": ["The learned potential PET-MAD, first guess at the structure, which DFT may not use (8 atoms): 13 s on 4 vCPUs (AMD EPYC).", "r²SCAN single point, 5 runs (8 atoms): from 6 s (75 k-points, light settings) to 11 s (75 k-points, spin-polarised, light settings) on 4 vCPUs (AMD EPYC), summing to 43 s.", "r²SCAN relaxation, 2 runs (8 atoms, 5 steps): 9 s (5×5×5 k-mesh) and 15 s (200 k-points) on 4 vCPUs (AMD EPYC).", "r²SCAN single point with band energies, 4 runs (8 atoms, 147 k-points): from 9 s (bands at 34 k-points) to 13 s (bands at 60 k-points) on 4 vCPUs (AMD EPYC), summing to 46 s.", "r²SCAN single point with band energies (8 atoms, 147 k-points, bands at 341 k-points): 17 s on 16 vCPUs (AMD EPYC).", "r²SCAN single point with density of states (8 atoms, 5×5×5 k-mesh, 10×10×10 k-mesh for the density of states): 18 s on 4 vCPUs (AMD EPYC).", "r²SCAN+SOC single point with density of states (8 atoms, 5×5×5 k-mesh, 10×10×10 k-mesh for the density of states): 68 s on 16 vCPUs (AMD EPYC).", "r²SCAN+SOC single point with band energies (8 atoms, 5×5×5 k-mesh, bands at 12 k-points): 9 s on 16 vCPUs (AMD EPYC).", "Together these used 35 vCPU-minutes."]}}